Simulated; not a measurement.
{"formula": "C2H3KN10O3", "space_group": "P2_1/c", "property": "effective masses", "method": {"name": "r²SCAN+rVV10 without spin–orbit coupling or phonons, as the bare bands' conductivity masses, averaged over each edge's carriers at 300 K", "program": "The DFT code and BoltzTraP2 26.3.1"}, "notes": ["A carrier's mass is the harmonic mean over directions.", "The distance to the next band is the least at one k-point, among the states within 0.1 eV of the edge.", "A density-of-states mass gives the effective density of states at 300 K, and can lie under the conductivity mass where a band isn't parabolic.", "Values are capped at 50 mₑ. A heavier mass is only rough, and the interpolation's noise can make it far too light.", "Coordinates of k are in the reciprocal axes of the conventional cell.", "The remaining notes are on the crystal's structure and ground state.", "The gap in r²SCAN+rVV10 is typically 20 to 30% too narrow, by our tests."], "caution": "Some of these results are doubtful; see the notes after them.", "structure": {"cell": {"a": 6.187, "b": 18.073, "c": 7.691, "beta": 97.17}, "sites": [["K", "4e", 0.1898, 0.0024, 0.2016], ["C", "4e", 0.1032, 0.1769, 0.4214], ["C", "4e", 0.3558, 0.2347, 0.7939], ["O", "4e", 0.0933, 0.6076, 0.459], ["O", "4e", 0.2778, 0.0522, 0.8688], ["O", "4e", 0.4969, 0.6055, 0.7857], ["N", "4e", 0.0321, 0.7238, 0.0154], ["N", "4e", 0.0628, 0.1057, 0.456], ["N", "4e", 0.105, 0.6076, 0.9551], ["N", "4e", 0.1573, 0.6773, 0.94], ["N", "4e", 0.2615, 0.1731, 0.8465], ["N", "4e", 0.2741, 0.1972, 0.3309], ["N", "4e", 0.3536, 0.1087, 0.8075], ["N", "4e", 0.3995, 0.1436, 0.27], ["N", "4e", 0.4527, 0.6773, 0.3006], ["N", "4e", 0.4714, 0.7486, 0.7904], ["H", "4e", 0.0162, 0.6465, 0.5129], ["H", "4e", 0.2125, 0.6319, 0.4105], ["H", "4e", 0.2875, 0.6968, 0.8736]], "relaxed_in": "r²SCAN+rVV10", "starting_structure": "a measured one from the Crystallography Open Database"}, "values": {"electron_mass_mₑ": 19, "electron_masses_by_direction_mₑ": {"at 2° from the normal to the bc plane": 11, "along b": 20, "at 2° from c": "over 50"}, "electron_density_of_states_mass_mₑ": 15, "effective_density_of_conduction_states_at_300_K_per_cm3": 1.4e+21, "conduction_bottom_at": "Γ", "distance_to_the_next_conduction_band_eV": 0.0, "hole_mass_mₑ": 7.9, "hole_masses_by_direction_mₑ": {"at 13° from [10−1]": 4.0, "along [101]": 9.3, "along b": 39}, "hole_density_of_states_mass_mₑ": 6.8, "effective_density_of_valence_states_at_300_K_per_cm3": 4.4e+20, "valence_top_at": "zone-boundary point k = (0.5, 0, 0)", "distance_to_the_next_valence_band_eV": 0.0}, "ground_state": {"method": "r²SCAN+rVV10", "program": "dft", "energy_above_hull_meV_per_atom": 454, "magnetic_order": "none"}, "notes_on_the_results": {"notes": ["Electrons, whose edge lies at Γ: 11.2 mₑ at 2° from the normal to the bc plane, 19.9 along b and 60 at 2° from c, with a harmonic mean of 19.2. Their density-of-states mass, with all bands and valleys, is 14.8 mₑ. At the edge's own wavevector, the next band lies 0.03 eV higher. Among the states within 0.1 eV of the edge, that vertical distance falls to zero.", "The interpolation failed our checks on a uniform k-mesh of 72 points, so these masses are from one of 180, with any finer points near the band edges."], "on_the_method": {"known_error": "We have no test on bands as narrow as its electrons' and holes', whose masses depend strongly on the functional, and whose real carriers often hop as small polarons."}}, "run_times": {"this_property": ["r²SCAN+rVV10 single point with band energies, 9 runs (76 atoms, 12 k-points): from 22 s (bands at 29 k-points) to 2.1 min (bands at 320 k-points) on 16 vCPUs (AMD EPYC), summing to 13 min.", "BoltzTraP2, band interpolation and Boltzmann transport, 2 runs (76 atoms, 12 bands): 4 s (134 irreducible k-points) and 7 s (751 irreducible k-points) on 4 vCPUs (Intel Xeon).", "Together these used 3.6 vCPU-hours."]}}